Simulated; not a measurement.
{"formula": "YSi", "space_group": "Cmcm", "property": "relaxed structure and ground state", "method": {"name": "r²SCAN", "program": "ABINIT 10.8.3", "in_general": "The crystal is relaxed with density functional theory in ABINIT, a plane-wave PAW code, using r²SCAN, a meta-GGA functional, with spin. DFT starts from a learned potential's guess (PET-MAD or PET-OMat) where that lies near the starting structure, and from the starting structure too where the guess goes far. A few collinear magnetic orders are tried wherever a moment survives, and the relaxation keeps the starting symmetry unless such an order lowers it. All this is at 0 K, for perfectly ordered crystals, without zero-point energy, spin–orbit coupling, a Hubbard U or long-range dispersion forces. ABINIT's PAW files are the JTH set, which was made with PBE."}, "values": {"volume_Å3_per_atom": 21.72, "density_g_per_cm3": 4.47, "formation_energy_eV_per_atom": -0.9, "band_gap_eV": 0.0, "magnetic_order": "none"}, "structure": {"cell": {"a": 4.287, "b": 10.561, "c": 3.839}, "sites": [["Y", "4c", 0, 0.1404, 0.25], ["Si", "4c", 0, 0.4244, 0.25]], "relaxed_in": "r²SCAN", "starting_structure": "a calculated one from the Materials Project", "before_relaxation": {"space_group": "Cmcm", "cell": {"a": 4.287, "b": 10.568, "c": 3.834}, "sites": [["Y", "4c", 0, 0.1406, 0.25], ["Si", "4c", 0, 0.4245, 0.25]]}}, "notes_on_the_results": {"notes": ["Relaxed YSi: space group Cmcm, 4 atoms in the primitive cell, 21.72 Å³ per atom, 4.47 g/cm³", "Neighbours: Y has 7 Si (4 at 2.96, 1 at 3.00 and 2 at 3.13 Å) and 6 Y (2 at 3.53 and 4 at 3.69 Å). Si has 2 Si at 2.50 Å (100° apart) and 7 Y (4 at 2.96, 1 at 3.00 and 2 at 3.13 Å).", "Formation energy: −0.900 eV per atom, from hcp Y (space group P6_3/mmc, ferromagnetic in r²SCAN, unlike the real metal; the moments lower it by about 40 meV per atom) and Si (space group Fd-3m).", "Magnetism: no moments. No lower state came from starting with parallel spins. The first, coarse run had moments, which died in the relaxation.", "Band gap (r²SCAN): none, so it is a metal. The density of states at the Fermi level, averaged over about 0.1 eV, is 0.47 per eV per atom."]}, "run_times": {"this_calculation": ["ABINIT, r²SCAN single point, 3 runs (4 atoms, light settings): from 72 s (256 k-points) to 2.5 min (256 k-points, spin-polarised) on 16 vCPUs (AMD EPYC), summing to 5.7 min.", "The learned potential PET-OMat, finite-difference Hessian to precondition DFT's relaxation, 3 runs (4 atoms): 9 to 12 s each on 4 vCPUs (AMD EPYC), summing to 31 s.", "ABINIT, r²SCAN relaxation, 3 runs (4 atoms): from 6.2 min (1,280 k-points, 2 steps) to 15 min (216 k-points, spin-polarised, 3 steps) on 16 vCPUs (AMD EPYC), summing to 32 min.", "ABINIT, r²SCAN single point with band energies (4 atoms, 480 k-points, bands at 238 k-points): 3.4 min on 16 vCPUs (Intel Xeon).", "Together these used 11 vCPU-hours."]}}